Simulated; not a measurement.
{"formula": "Ba2LaTeO6", "space_group": "C2/m", "property": "magnetic ground state among collinear orders", "method": {"name": "r²SCAN", "program": "dft", "known_error": "On oxides and halides that come out as metals without a U in our tests, it told rightly whether a magnet has a net moment or is an antiferromagnet in 25 of 44, and gave moments to 32 of 38 that have no magnetic order. Its competing phases and elements may have used any of our builds. Put on one zero, their energies agreed within 0.13 meV per atom in nine of ten, but about one magnetic run in fifty ended in another state."}, "notes": ["The moments are spins alone, and a site's is that within a sphere whose radius is about 0.4 of its atom's shortest bond.", "A label such as O1 counts that element's sites, in the structure's order.", "The values with spin–orbit coupling rest on a further run, with no atom moved and the spins started along c. All the others leave it out.", "The polarisation is averaged over about 0.1 eV.", "Without a U, r²SCAN can turn an insulating oxide or halide with moments into a metal.", "r²SCAN can give a metal moments that are too large, or that the real one lacks, and can choose the wrong order."], "caution": "Some of these results are doubtful; see the notes after them.", "values": {"magnetic_order": "ferromagnetic", "kind_of_order_is_decided_in_this_method": false, "net_moment_μB_per_formula_unit": 0.54, "magnetisation_T": 0.038, "site_moments_μB": {"Te": 0.08, "O1": 0.06, "O2": 0.06}, "spin_polarisation_at_fermi_level_percent": 19, "with_spin_orbit": {"net_spin_moment_μB_per_formula_unit": 0.7}, "without_it_on_the_same_k_points": {"net_spin_moment_μB_per_formula_unit": 0.7}, "list_of_orders": [{"order": "parallel spins", "energy_meV_per_magnetic_atom": 0}, {"order": "no moments", "energy_meV_per_magnetic_atom": 1.1}]}, "structure": {"cell": {"a": 10.652, "b": 6.162, "c": 6.232, "beta": 125.16}, "sites": [["Ba", "4i", 0.2478, 0, 0.7404], ["La", "2a", 0, 0, 0], ["Te", "2d", 0, 0.5, 0.5], ["O", "4i", 0.2687, 0, 0.1954], ["O", "8j", 0.0405, 0.2645, 0.31]], "relaxed_in": "r²SCAN", "starting_structure": "a calculated one from the Alexandria database"}, "ground_state": {"method": "r²SCAN", "program": "dft", "energy_above_hull_meV_per_atom": 136}, "notes_on_the_results": {"notes": ["By their coarse meshes of k-points, the list's energies can be several meV off.", "The magnetic order is undecided, since no order with opposed spins was tried. The values are for parallel spins.", "This is the lowest state found from two collinear starts. The list's distances and energies, per Te or O atom, are from rougher runs with fewer k-points, on the structure relaxed from parallel spins. With the full k-points, and relaxed only where that promised a gain, the best other state lies 0.4 meV per Te or O atom higher.", "By the formula's charges, its Te has a partly filled s shell, so in the real crystal those ions may split into two valences, and have no moments. In our tests the lowest forms of BaBiO₃, SrBiO₃ and BiO₂ had two Bi sites and no moments."]}}